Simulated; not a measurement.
{"formula": "BaHfN2", "space_group": "P4/nmm", "property": "Seebeck coefficient against doping and temperature", "of": {"carriers": "holes"}, "method": {"name": "Boltzmann equation at a constant relaxation time, on r²SCAN's bands with spin–orbit coupling", "program": "The DFT code and BoltzTraP2 26.3.1", "known_error": "In our only tests with gaps over 1 eV in r²SCAN, on three oxides and TiCoSb, whose gaps reach 2.2 eV, it fell short of all 14 measured coefficients, typically by a third. Our checks add no k-points between the lines that a note describes, so a value can occasionally be off by several times what they show, above all where many bands cross near an edge, as in a supercell."}, "notes": ["Each mass is that of one parabolic band with as many holes and the same conductivity or Seebeck coefficient.", "While one sign of carrier conducts, the coefficient depends on how the relaxation time changes with energy, and not on its length. The second set of values has scattering in proportion to the density of states, which in doped crystals missed measurements by more, nearly always falling short, and sometimes had the wrong sign.", "Doping only moves the Fermi level in the static crystal's bands, which is crude at 10²¹ per cm³. Phonon drag and polarons are left out, and whether the crystal can be so doped or so heated isn't calculated.", "The remaining notes are on the crystal's structure and ground state.", "The gap in r²SCAN is typically 20 to 30% too narrow, by our tests."], "caution": "Some of these results are doubtful; see the notes after them.", "structure": {"origin_choice": 2, "cell": {"a": 4.132, "c": 8.394}, "sites": [["Ba", "2c", 0.25, 0.25, 0.3486], ["Hf", "2c", 0.25, 0.25, 0.9145], ["N", "2a", 0.75, 0.25, 0], ["N", "2c", 0.25, 0.25, 0.679]], "relaxed_in": "r²SCAN", "starting_structure": "a calculated one from the Materials Project"}, "values": {"net_doping_per_cm3": [1e+18, 1e+19, 1e+20, 1e+21], "seebeck_coefficient_microvolt_per_K": {"300 K": [539, 348, 198, 85], "600 K": [697, 500, 310, 145], "900 K": [763, 565, 369, 186]}, "seebeck_coefficient_with_scattering_by_density_of_states_microvolt_per_K": {"300 K": [419, 225, 65, 48], "600 K": [562, 365, 184, 86], "900 K": [651, 454, 264, 121]}, "seebeck_coefficient_by_axis_microvolt_per_K": {"a": {"300 K": [538, 347, 198, 87], "600 K": [699, 502, 312, 147], "900 K": [765, 567, 371, 187]}, "c": {"300 K": [557, 364, 199, 52], "600 K": [673, 475, 282, 109], "900 K": [730, 532, 335, 154]}}, "conductivity_over_relaxation_time_1e18_per_ohm_m_s": {"300 K": [0.041, 0.4, 3.6, 31], "600 K": [0.033, 0.33, 3.2, 29], "900 K": [0.03, 0.3, 3.0, 28]}, "conductivity_over_relaxation_time_by_axis_1e18_per_ohm_m_s": {"a": {"300 K": [0.058, 0.57, 5.1, 43], "600 K": [0.046, 0.46, 4.5, 42], "900 K": [0.042, 0.42, 4.2, 40]}, "c": {"300 K": [0.0078, 0.078, 0.76, 5.3], "600 K": [0.0061, 0.061, 0.59, 4.5], "900 K": [0.0048, 0.048, 0.47, 3.9]}}, "undoped_seebeck_coefficient_microvolt_per_K": {"900 K": -382}, "undoped_seebeck_coefficient_with_scattering_by_density_of_states_microvolt_per_K": {"900 K": -834}, "undoped_seebeck_coefficient_by_axis_microvolt_per_K": {"a": {"900 K": -398}, "c": {"900 K": 292}}, "undoped_conductivity_over_relaxation_time_1e18_per_ohm_m_s": {"900 K": 0.00063}, "undoped_conductivity_over_relaxation_time_by_axis_1e18_per_ohm_m_s": {"a": {"900 K": 0.00092}, "c": {"900 K": 4.5e-05}}, "undoped_carriers_of_each_sign_per_cm3": {"900 K": 6100000000000000.0}, "fermi_level_below_the_valence_band_top_eV": {"300 K": [-0.08, -0.02, 0.05, 0.17], "600 K": [-0.26, -0.14, -0.01, 0.15], "900 K": [-0.46, -0.28, -0.1, 0.12]}, "conductivity_mass_in_electron_masses": {"300 K": [0.69, 0.7, 0.78, 0.92], "600 K": [0.85, 0.86, 0.88, 0.96], "900 K": [0.94, 0.94, 0.95, 1.0]}, "seebeck_mass_in_electron_masses": {"300 K": [1.4, 1.5, 2.0, 3.0], "600 K": [2.4, 2.4, 2.6, 2.9], "900 K": [2.7, 2.7, 2.7, 2.8]}, "highest_power_factor_over_relaxation_time_1e10_W_per_m_K2_s": {"300 K": 23, "600 K": 62, "900 K": 96}, "doping_at_that_power_factor_per_cm3": {"300 K": 7e+20, "600 K": 1e+21, "900 K": 1e+21}, "seebeck_coefficient_at_that_power_factor_microvolt_per_K": {"300 K": 102, "600 K": 145, "900 K": 186}, "gap_of_these_bands_eV": 1.6}, "ground_state": {"method": "r²SCAN", "program": "dft", "energy_above_hull_meV_per_atom": 0, "magnetic_order": "none"}, "notes_on_the_results": {"notes": ["The bands have a gap of 1.60 eV, against a gap of 1.67 eV without spin–orbit coupling.", "Within 0.3 eV of their top, the valence bands have maxima at Z (one valley), at A (one valley, shared by 2 bands, 0.07 eV lower), at Z (one valley, 0.18 eV lower) and at Γ (one valley, 0.20 eV lower). Valleys with a barrier of under 15 meV between them count as one. Where two bands cross, the interpolation can make the crossing look like a valley.", "The sums count the calculated bands' states within 1.2 eV of the band edges, with BoltzTraP2's limit on the Fermi function's argument (fd._FD_XMAX) set to 60. For the second set, our script finds the mean squared velocity at each energy in bins of 0.005 meV, on up to eight randomly shifted k-meshes.", "BoltzTraP2 interpolated the bands from 341 k-points that symmetry leaves distinct, and misses further points near the edges by about 1 meV. The crystal's lattice planes lie up to 8.4 Å apart, so each k-point near a band edge was put on a line of 12 across the zone, at right angles to those planes. As a check, the sums were repeated with lines of half as many, and with a Fourier series that is smoother from one line to the next, each time with other random shifts. That changes the given tables of Seebeck coefficients and conductivities by 3% or less, with a coefficient's size taken as at least 86 μV/K and at most 500.", "The undoped values hang on the gap, and the coefficient above all on the assumption that electrons and holes have the same relaxation time. At 900 K they hold only for a perfect crystal, since a real one's defects can outnumber so few carriers. At 300 and 600 K so few carriers cross the gap that they aren't given.", "The values without an axis are for grains of all orientations side by side. It can conduct under 5% as well along c as it does at best, so the coefficient there is of little use.", "The highest power factor is sought among the dopings of 10¹⁷ to 10²¹ per cm³ that give the coefficient the carriers' own sign, and leave the Fermi level within 0.5 eV of the gap. At 600 and 900 K it is still rising at one of those limits."]}, "run_times": {"this_property": ["r²SCAN+SOC single point with band energies, 3 runs (8 atoms, 64 k-points): from 14 s (bands at 40 k-points) to 19 s (bands at 76 k-points) on 16 vCPUs (AMD EPYC), summing to 49 s.", "r²SCAN+SOC single point with band energies (8 atoms, 64 k-points, bands at 154 k-points): 3.4 min on 4 vCPUs (Intel Xeon).", "BoltzTraP2, band interpolation and Boltzmann transport, 3 runs (8 atoms, 9 bands): from 16 s to 19 s (both of those: 341 irreducible k-points) on 4 vCPUs (AMD EPYC), summing to 53 s.", "BoltzTraP2, band interpolation and search for valleys (8 atoms, 9 bands, 193 irreducible k-points): 4 s on 4 vCPUs (Intel Xeon).", "Together these used 30 vCPU-minutes."]}}